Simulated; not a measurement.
{"formula": "MnCr2S4", "space_group": "Fd-3m", "property": "relaxed structure and ground state", "method": {"name": "vdW-DF-cx", "program": "VASP 6.6.1", "in_general": "The crystal is relaxed with density functional theory in VASP, a plane-wave PAW code, using vdW-DF-cx, a nonlocal van der Waals functional, with spin. DFT starts from a learned potential's guess (PET-MAD or PET-OMat) where that lies near the starting structure, and from the starting structure too where the guess goes far. A few collinear magnetic orders are tried wherever a moment survives, and the relaxation keeps the starting symmetry unless such an order lowers it. All this is at 0 K, for perfectly ordered crystals, without zero-point energy, spin–orbit coupling or a Hubbard U. VASP gives the energies, forces and stresses, and our own optimiser moves the atoms and the cell, with the stress corrected for the finite cutoff.", "caveats": ["This functional's exchange is a GGA's, which makes a magnetic insulator's gap far too narrow, or closes it. In our test rev-vdW-DF2 gave NiCl₂ 1.0 eV, where HSE06 gave 4.2."]}, "notes": ["This functional's exchange is a GGA's, which makes a magnetic insulator's gap far too narrow, or closes it. In our test rev-vdW-DF2 gave NiCl₂ 1.0 eV, where HSE06 gave 4.2."], "caution": "Some of these results are doubtful; see the notes after them.", "structure": {"origin_choice": 2, "cell": {"a": 9.932}, "sites": [["Mn", "8a", 0.125, 0.125, 0.125], ["Cr", "16d", 0.5, 0.5, 0.5], ["S", "32e", 0.2608, 0.2608, 0.2608]], "relaxed_in": "vdW-DF-cx", "starting_structure": "a measured one from the Crystallography Open Database", "before_relaxation": {"space_group": "Fd-3m", "origin_choice": 2, "cell": {"a": 10.11}, "sites": [["Mn", "8a", 0.125, 0.125, 0.125], ["Cr", "16d", 0.5, 0.5, 0.5], ["S", "32e", 0.2613, 0.2613, 0.2613]]}}, "values": {"volume_Å3_per_atom": 17.5, "density_g_per_cm3": 3.89, "formation_energy_eV_per_atom": -0.735, "band_gap_eV": 0.15, "least_direct_gap_eV": 0.15, "magnetic_order": "ferrimagnetic", "net_spin_moment_μB_per_formula_unit": 1.0, "largest_atomic_spin_moment_μB": 3.78}, "measured": ["Measured at an unlisted temperature: a = 10.110 Å (Raccah et al., Journal of Applied Physics, 1966; COD 9012044). The relaxed volume is 5.2% smaller. In the measured cell, the relaxed fractional coordinates put every atom within 0.01 Å of its measured place."], "notes_on_the_results": {"notes": ["Relaxed MnCr₂S₄: space group Fd-3m, 14 atoms in the primitive cell, 17.50 Å³ per atom, 3.89 g/cm³", "Neighbours: Mn has 4 S at 2.34 Å [MnS₄ tetrahedron]. Cr has 6 S at 2.38 Å [CrS₆ octahedron, angles 85 to 95°]. S has 1 Mn at 2.34 Å and 3 Cr at 2.38 Å. The shortest Cr–Cr distance is 3.51 Å.", "Formation energy: −0.735 eV per atom, from antiferromagnetic fcc Mn (space group Fm-3m, not its usual form), antiferromagnetic bcc Cr (space group Im-3m) and orthorhombic S₈ (space group Fddd).", "Magnetism: undecided, since the lowest states are too close to rank with confidence. One has a net moment of 6.0 μB per formula unit, and the results here are for another, which is ferrimagnetic, with a net moment of 1.00 μB per formula unit (μ₀M = 0.095 T). Spins are parallel out to 3.51 Å, and opposed in all of the Cr–Mn pairs at 4.12 Å and in none of the Mn–Mn pairs at 4.30 Å. The moments within atomic spheres, whose radii are about 0.4 of each atom's shortest bond and so grow with it, are Mn −3.78, Cr 2.51, S −0.07 μB.", "This is the lowest state found from nine collinear starts. On the structure relaxed from parallel spins, rougher runs with fewer k-points give the states these energies in meV per Mn or Cr atom, by the share of pairs that are opposed: this order (none of Cr–Cr at 3.54 Å, all of Cr–Mn at 4.15 Å and none of Mn–Mn at 4.34 Å), −32; none of Cr–Cr at 3.54 Å, half of Cr–Mn at 4.15 Å and all of Mn–Mn at 4.34 Å, −31; 2/3 of Cr–Cr at 3.54 Å, half of Cr–Mn at 4.15 Å and half of Mn–Mn at 4.34 Å, −20; parallel, 0. With each relaxed and with the full k-points, this state lies 42 meV per Mn or Cr atom below parallel spins. The list leaves out further states, from −19.8 up.", "By our own fit to the orders' energies, the couplings compete. So a non-collinear order, which this search leaves out, may be lower.", "Band gap (vdW-DF-cx): 0.15 eV, direct, at Γ. Both edges belong to the minority spin."], "on_the_method": {"caveats": ["By our own fit to the orders' energies, the couplings compete. So a non-collinear order, which this search leaves out, may be lower."]}}, "run_times": {"this_calculation": ["VASP, vdW-DF-cx single point, 12 runs (14 atoms, spin-polarised): from 58 s (3×3×3 k-mesh, light settings) to 3.0 min (5×5×5 k-mesh) on 16 vCPUs, summing to 24 min.", "VASP, vdW-DF-cx single point (28 atoms, 32 k-points, spin-polarised, light settings): 5.8 min on 32 vCPUs (Intel Xeon).", "The learned potential PET-OMat, finite-difference Hessian to precondition DFT's relaxation, 2 runs (14 atoms): 7 to 8 s each on 4 vCPUs (Intel Xeon).", "VASP, vdW-DF-cx relaxation, 2 runs (14 atoms, 4×4×4 k-mesh, spin-polarised): 5.0 min (3 steps) and 5.3 min (4 steps) on 16 vCPUs (AMD EPYC).", "VASP, vdW-DF-cx single point with band energies (14 atoms, 5×5×5 k-mesh, bands at 35 k-points, spin-polarised): 5.4 min on 16 vCPUs (AMD EPYC).", "Together these used 14 vCPU-hours."]}}